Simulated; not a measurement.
{"formula": "MnCu3Au3", "space_group": "P6_3/m", "property": "Mössbauer parameters", "of": {"nucleus": "197Au"}, "method": {"name": "r²SCAN", "program": "dft", "known_error": "Those of linear gold(I) were 11 to 38% too small, and those of square-planar gold(III) up to 1.9 mm/s off, most of all where the measured one is near zero. These runs use the DFT code's usual PAW data, as the ground state did."}, "notes": ["The hyperfine field rests on the calculated magnetic order, leaves out its orbital and dipolar parts, which can be as large, and isn't given as a value. It has hardly been tested at this nucleus, and may be several times off.", "Spin–orbit coupling is left out, which can move the gradients at and beside Au. In our tests it moved some heavy elements' by next to nothing, and Bi's in Bi₂Se₃ by over half.", "The gradients are those of the magnetic state, whose order, uneven filling of the orbitals or slight distortion can give a site a gradient or an asymmetry that the structure's symmetry forbids.", "The remaining notes are on the crystal's structure and ground state.", "r²SCAN can give a metal moments that are too large, or that the real one lacks, and can choose the wrong order."], "values": {"sites": {"Au": {"isomer_shift_mm_per_s": null, "quadrupole_splitting_mm_per_s": 0.63, "Vzz_1e21_V_per_m2": 5.73, "asymmetry": 0.45, "Vzz_axis": "at right angles to c (towards a neighbouring Mn)", "contact_hyperfine_field_T": null}}}, "structure": {"cell": {"a": 7.258, "c": 4.554}, "sites": [["Mn", "2c", "1/3", "2/3", 0.25], ["Cu", "6h", 0.4823, 0.107, 0.25], ["Au", "6h", 0.0418, 0.7849, 0.25]], "relaxed_in": "r²SCAN", "starting_structure": "a calculated one from the Alexandria database"}, "ground_state": {"method": "r²SCAN", "program": "dft", "energy_above_hull_meV_per_atom": 97, "magnetic_order": "antiferromagnetic"}, "notes_on_the_results": {"notes": ["The parameters are for atoms at rest. Velocities are for the γ ray of 77.3 keV. The splitting has the sign of eQVzz, for the ground level's tabulated quadrupole moment Q of +547 mb (Stone, IAEA, INDC(NDS)-0833, 2021).", "At Au the isomer shift comes out as +1.77 mm/s.", "At Au, a coarser mesh of k-points changes the quadrupole splitting by 0.04 mm/s.", "At Au the calculation gives a contact hyperfine field of size 90.9 T.", "By Löwdin's projections in the DFT code, Au's d orbitals hold 9.75 electrons, and dxy + dx²−y² − (dxz + dyz)/2 − dz² is +0.02, with z along the axis of Vzz. These counts move charge from anions to cations, so they compare only between sites with like neighbours, and to about 0.03 electron. A positive imbalance makes Vzz more positive, but uneven p orbitals, which aren't counted, often outweigh it.", "The isomer shift is against a source in Pt, from the density at the nucleus by a straight line that is fitted to the measured shifts of 12 sites. It misses those by nearly a fifth of their range, so the shift isn't given as a value."]}, "run_times": {"this_property": ["r²SCAN single point with electric field gradients (14 atoms, 1,050 k-points, spin-polarised): 2.0 min on 16 vCPUs (Intel Xeon).", "r²SCAN single point with electric field gradients on a coarser k-mesh as a check (14 atoms, 539 k-points, spin-polarised): 71 s on 16 vCPUs (Intel Xeon).", "r²SCAN single point (14 atoms, 539 k-points, spin-polarised): 1.9 min on 16 vCPUs (Intel Xeon).", "Together these used 82 vCPU-minutes."]}}